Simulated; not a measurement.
{"formula": "CaUMo4O16", "space_group": "P2/c", "property": "orbital make-up of the electronic states", "method": {"name": "r²SCAN, with Löwdin's projections of the states", "program": "our DFT code", "known_error": "In our tests on 61 crystals, our DFT code and VASP agreed within 0.05 eV on a centre and 1 point on a share nine times in ten, but another choice of orbitals often changes a share by 10 to 60% of itself, and typically moves a centre by 0.1 eV, or by 0.3 for an early metal's d and 0.7 for a metal's p."}, "notes": ["Our DFT code projects the states on free atoms' orbitals, made orthogonal by Löwdin's method, and our own script averages over energy, so counts and shares are approximate.", "A shell's centre is the mean energy of the middle 80% of its filled states, over all its element's atoms, and its marks are the means around their 10% and 90% points. Its count includes its share of the bonds, so a formally empty shell has one too.", "What a shell has below the lowest energy that is counted, as in the 2s bands of N, O and F, is left out, so its count can be short.", "Energies are from the valence-band top, and states are counted down to −12 eV. A shell may have gaps between its marks, so its centre is a mean and needn't be a level. Weight in a distant band can pull a mark far out, and the centre too.", "In reality the 5f states of U are much changed by spin–orbit coupling and by correlation, which are left out, so their figures are only a rough guide.", "The shares of the highest filled and the lowest empty state are means over any states that are degenerate with them. Those within 0.3 eV can differ, since a flatter band nearby can outweigh that state.", "The rest of the states lies in shells that aren't named, such as most elements' outer s, or in no orbital, as between the atoms. Most metals' empty p shells aren't projected on, so their neighbours' counts and shares take in part of that weight.", "The empty d shell of Ca is projected on for the shares, and not for the counts.", "The d shells of Ca and U are wide enough to take in part of the neighbours' states, so their weight in the filled states can be too high.", "The remaining notes are on the crystal's structure and ground state.", "Where empty 5f levels set the gap, that in r²SCAN can be far narrower than a hybrid functional's, and we haven't tested it against measurement.", "With spin–orbit coupling a gap in r²SCAN is usually too narrow, so it needn't be nearer the real one than the gap without."], "caution": "The crystal's structure or ground state is in some doubt; see the notes after the results.", "structure": {"cell": {"a": 8.24, "b": 6.687, "c": 14.043, "beta": 125.47}, "sites": [["Ca", "2e", 0, 0.2005, 0.25], ["U", "2f", 0.5, 0.2015, 0.25], ["Mo", "4g", 0.1998, 0.3297, 0.9036], ["Mo", "4g", 0.2972, 0.3302, 0.5927], ["O", "2e", 0, 0.5655, 0.25], ["O", "2f", 0.5, 0.5603, 0.25], ["O", "4g", 0.0949, 0.3443, 0.5979], ["O", "4g", 0.136, 0.0816, 0.8754], ["O", "4g", 0.1866, 0.3515, 0.4376], ["O", "4g", 0.2836, 0.2007, 0.2523], ["O", "4g", 0.3132, 0.3507, 0.0661], ["O", "4g", 0.371, 0.0783, 0.6277], ["O", "4g", 0.4065, 0.3477, 0.9026]], "relaxed_in": "r²SCAN", "starting_structure": "a measured one from the Crystallography Open Database"}, "values": {"filled_shells": {"U 6d": {"electrons_per_atom": 1.6, "centre_eV": -3.43, "lower_mark_eV": -5.0, "upper_mark_eV": -2.2}, "U 5f": {"electrons_per_atom": 2.5, "centre_eV": -2.0, "lower_mark_eV": -3.5, "upper_mark_eV": -0.6}, "Mo 4d": {"electrons_per_atom": 3.3, "centre_eV": -3.99, "lower_mark_eV": -5.3, "upper_mark_eV": -2.4}, "O 2p": {"electrons_per_atom": 4.7, "centre_eV": -2.32, "lower_mark_eV": -4.7, "upper_mark_eV": -0.6}}, "shares_within_0.3_eV_of_the_valence_band_top_percent": {"O 2p": 94, "U 5f": 3, "the rest": 2}, "shares_within_0.3_eV_of_the_conduction_band_bottom_percent": {"U 5f": 86, "Mo 4d": 6, "O 2p": 5, "U 6d": 1, "the rest": 1}, "shares_of_the_highest_filled_state_percent": {"O 2p": 90, "U 5f": 6, "the rest": 3}, "shares_of_the_lowest_empty_state_percent": {"U 5f": 87, "Mo 4d": 7, "O 2p": 6, "the rest": 1}}, "ground_state": {"method": "r²SCAN", "program": "our DFT code", "energy_above_hull_meV_per_atom": 0, "magnetic_order": "none"}, "notes_on_the_results": {"notes": ["The remaining notes are on the crystal's structure and ground state.", "The ground state's band edges weren't searched for again with spin–orbit coupling, so its gap with that may be too wide."]}, "run_times": {"this_property": ["Our DFT code, r²SCAN single point with density of states, 2 runs (44 atoms, 36 k-points, 315-point k-mesh for the density of states): 1.9 to 2.6 min each on 16 vCPUs (AMD EPYC).", "Of these, the runs added for the analysis of the shells (methods run: r²SCAN) used 31 vCPU-minutes.", "Of these, the runs added for the analysis of the band edges (methods run: r²SCAN) used 42 vCPU-minutes.", "A calculation may also rest on runs that weren't added for it."]}}